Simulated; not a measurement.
{"formula": "YCu2Zn10", "space_group": "Fmmm", "property": "optical response and colour of a metal", "method": {"name": "r²SCAN", "program": "dft", "known_error": "In our tests on 21 metals, its reflectance near 633 nm missed the measured one by 4 percentage points in the median, but by 19 to 28 in copper, TiN and AuAl₂, and in an earlier test by 38 in VN."}, "notes": ["The spectrum is that of independent particles, without local fields or spin–orbit coupling. The free electrons' damping isn't calculated, but taken as 0.1 eV. The transitions between bands are smeared by 0.1 eV, and their lifetimes, which would smooth peaks and dips, are left out.", "A reflectance is a flat surface's at normal incidence, and the colour is that of its mirror reflection in daylight. They and ε are means over polarisations. The film is free-standing and has that mean ε, and the sunlight is AM1.5G. The sphere is far smaller than the wavelength, and a value for a range is a mean over photon energy. The dip is the lowest clear local minimum from 390 to 750 nm, and its place is only rough.", "The lowest plasmon is taken as the first energy at which ε₁ rises through zero with an ε₂ under 2, or under 5 if that zero is sharp. The strongest peak of energy loss can lie far higher. Over 8 eV ε₁ often grazes zero, so the plasmon can be many eV wide, and another zero could have counted. Its energy hasn't been tested against measurement."], "values": {"unscreened_plasma_energy_of_free_electrons_eV": 5.47, "least_unscreened_plasma_energy_over_polarisations_eV": 4.95, "polarisation_of_plasmon_and_onset": "along a", "lowest_plasmon_eV": 12.54, "interband_onset_eV": null, "reflectance_percent": {"450 nm": 62, "550 nm": 61, "633 nm": 63, "650 nm": 63}, "permittivity_at_633_nm": {"ε1": -6.4, "ε2": 22}, "dip_in_reflectance": {"wavelength_nm": 520, "reflectance_percent": 60}, "interband_ε2": {"0.5 eV": 101, "0.75 eV": 69, "1 eV": 41, "1.25 eV": 28, "1.5 eV": 25, "2 eV": 22, "3 eV": 18, "5 eV": 5.7}, "plasmonic_quality_−ε1/ε2_at_633_nm": 0.29, "colour_CIELAB": {"L*": 83, "a*": 2, "b*": 0, "C*": 2}, "sunlight_absorbed_by_an_opaque_piece_percent": 31, "daylight_through_a_10_nm_film_percent": 19, "width_of_hyperbolic_range_eV": 0.0, "absorption_of_a_small_sphere_in_water_um2_per_um3": {"400 to 700 nm": 13, "700 to 1350 nm": 3.9}, "mean_interband_ε2_from_800_to_2500_nm": 49}, "structure": {"cell": {"a": 4.962, "b": 12.379, "c": 12.407}, "sites": [["Y", "4a", 0, 0, 0], ["Cu", "8e", 0.25, 0.25, 0], ["Zn", "8d", 0.25, 0, 0.25], ["Zn", "16m", 0, 0.112, 0.3926], ["Zn", "16m", 0, 0.1792, 0.1718]], "relaxed_in": "r²SCAN", "starting_structure": "a calculated one from the Alexandria database"}, "ground_state": {"method": "r²SCAN", "program": "dft", "energy_above_hull_meV_per_atom": 29, "magnetic_order": "none"}, "notes_on_the_results": {"notes": ["The free electrons' plasma energy is 5.47 eV (6.2 along a, 5.2 along b and 4.9 along c). The plasmon is given for light polarised along a, where the crystal conducts best. With the transitions between bands, the lowest plasmon lies at 12.54 eV, where that polarisation's ε₁ rises through zero and ε₂, with the free electrons' part, is 0.87.", "For light polarised along a, the ε₂ of the transitions between bands is already over 1 at 0.3 eV, the lowest energy that is looked at, so no onset is given. A clear window, in which it stays under 1 just above the plasmon, is looked for only where the plasmon lies under 5 eV.", "At 633 nm, by axis, ε is −15 + 15i along a, −3.0 + 27i along b and −1.3 + 24i along c. Depending on the polarisation, it reflects 72% along a, 60% along b and 58% along c, a contrast of 14 points.", "The absorption of a small sphere of it in water has no strong, clear peak between 0.5 and 5 eV, but rises to 74 μm² per μm³ by 5 eV. The sphere's plasmon needs ε₁ near −3.5 and a small ε₂."]}, "run_times": {"this_property": ["r²SCAN single point with independent-particle optics (13 atoms, 375 k-points, 152 bands, k·p interpolation between the k-points): 2.8 min on 4 vCPUs (AMD EPYC)."]}}